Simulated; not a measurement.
{"formula": "Nb2O5", "space_group": "C2/m", "property": "point defect", "of": {"defect": "interstitial Nb"}, "method": {"name": "HSE06 supercell at one k-point, with the atoms relaxed from where r²SCAN left them after a search in PBEsol, and corrected for its size, with r²SCAN's changes of energy in a larger supercell of 140 atoms", "program": "VASP 6.6.1, with our DFT code for the band gap and the permittivities, and pydefect 0.10.1 for the correction", "known_error": "This sort of defect wasn't checked systematically, but donors' levels deeper than 0.1 eV were 0.3 eV from measured ones on average, and anion vacancies' 0.5 eV; those tests had no larger supercell and no relaxation in the hybrid."}, "notes": ["Charges from +5 to +1 were calculated, in a supercell of 63 atoms whose images lie 9.5 Å apart. There, at one mean-value k-point, away from Γ, VASP relaxed 21 defect structures with PBEsol, and then, with r²SCAN, the best at each charge that the defect held. A relaxation stops, often at its first step in the second functional, once it is predicted to gain under 4 meV more in the first or 8 meV in the second, and that gain is counted. One that runs out of steps may have up to 50 meV left. The size correction (after Kumagai and Oba) uses a static permittivity of 12 to 27 by axis.", "Each charge's spin was chosen in PBEsol, at a k-point that splits degenerate levels, so a higher one may be the true one. Only its likeliest places were calculated, so a lower one may have been missed. Only the nearest neighbours are listed, so longer bonds may be left out.", "In such a compound of Nb, HSE06's gap may be too wide as well as too narrow, and the levels' depths err with it.", "The remaining notes are on the crystal's structure and ground state.", "The gap in r²SCAN is typically 20 to 30% too narrow, by our tests."], "caution": "Some of these results are doubtful; see the notes after them.", "values": {"host_band_gap_eV": 3.81, "stable_charges": null, "transition_levels": [{"charges": "+5/+4", "above_valence_band_eV": 2.57, "below_conduction_band_eV": 1.24}, {"charges": "+4/+3", "above_valence_band_eV": 2.94, "below_conduction_band_eV": 0.87}, {"charges": "+3/+1", "above_valence_band_eV": 3.07, "below_conduction_band_eV": 0.75}, {"charges": "+1/0", "above_valence_band_eV": null, "below_conduction_band_eV": null}], "capture_of_a_carrier": {"charge_before": 4, "captures": "hole", "zero_phonon_line_eV": 2.57, "relaxation_energy_eV": 1.17, "mean_phonon_energy_meV": 81, "huang_rhys_factor": null, "classical_barrier_to_nonradiative_capture_eV": 0.41, "emission_peak_if_radiative_eV": 1.4, "emission_width_at_300_K_eV": 0.76}}, "structure": {"cell": {"a": 12.895, "b": 3.824, "c": 3.983, "beta": 90.7}, "sites": [["Nb", "4i", 0.1463, 0, 0.0664], ["O", "2a", 0, 0, 0], ["O", "4i", 0.1487, 0, 0.512], ["O", "4i", 0.3152, 0, 0.996]], "relaxed_in": "r²SCAN", "starting_structure": "a calculated one from the Materials Project"}, "ground_state": {"method": "r²SCAN", "program": "our DFT code", "energy_above_hull_meV_per_atom": 8, "magnetic_order": "none"}, "notes_on_the_results": {"notes": ["VASP then relaxed the perfect cell and five of the defect's structures in HSE06, on the same lattice. The perfect cell's atoms moved by up to 0.03 Å, which gained 0.10 eV, and the defect's structures were given the same moves beforehand. The valence-band top is the perfect cell's highest level, moved by r²SCAN's step from its k-point to the true top. The gap of 3.81 eV is HSE06's by our DFT code on r²SCAN's structure, plus the 0.09 eV by which relaxing widened it at the cell's k-point.", "The study in r²SCAN has these doubts. No charge more negative than +1 was calculated. The defect may rearrange again to take more carriers, so which of those are stable isn't known. The hybrid started only from its structures, so a level beside a charge of 0 isn't settled here either.", "With r²SCAN, VASP also relaxed the states that are stable or nearly so in a larger supercell, of 140 atoms whose images lie 12.9 Å apart, and corrected them likewise. That changed their energies by +0.52 eV at +5, +0.44 eV at +4, +0.43 eV at +3, +0.41 eV at +2 and +0.16 eV at +1. HSE06 wasn't run in that cell, and its energies at those charges are given the same changes. A still larger cell might move a level by up to as much again, either way.", "As the Fermi level rises through the gap, the defect's charge seems to go from +5 to +4, then +3, then +1, then 0. (+5/+4) lies 2.57 eV above the valence-band top and 1.24 eV below the conduction-band bottom. (+4/+3) lies 2.94 eV above the valence-band top and 0.87 eV below the conduction-band bottom. (+3/+1) lies 3.07 eV above the valence-band top and 0.75 eV below the conduction-band bottom. It takes more than one electron at once (negative U), and there the charge +2 lies 0.28 eV higher. (+1/0) isn't settled: at a charge of 0, its electron might trap itself in so polar a crystal, and no distortion that would trap it was calculated. It isn't known whether the defect can turn negative.", "Counting from the valence-band top, the study from r²SCAN's energies, in HSE06's gap of 3.72 eV on r²SCAN's structure, has (+5/+4) at 2.61 eV; (+4/+3) at 2.95 eV; (+3/+1) at 3.13 eV; (+1/0) not settled. Not all of that study's levels are settled.", "At a charge of +3, it has 5 O at 1.95 to 2.16 Å, and one O atom has moved 1.1 Å towards it. At a charge of +4, with one unpaired electron and 82% of the atoms' spin on one Nb, it has 6 O at 2.07 to 2.11 Å, and 2 O atoms have moved 1.0 Å towards it. At a charge of +1, it has 5 O at 1.99 to 2.18 Å. At a charge of +5, it has 6 O at 1.97 to 2.06 Å, and 3 O atoms have moved 0.8 to 1.1 Å towards it.", "The defect's own relaxation in HSE06 gained 0.10 eV at +5, 0.11 eV at +4, 0.28 eV at +3, 0.25 eV at +2 and 0.06 eV at +1.", "At a charge of +4 the defect can capture a hole from the valence-band top, which frees 2.57 eV. The atoms then move, by 7.9 amu^½ Å in mass-weighted distance, and give 1.17 eV to phonons, so the emission peaks at 1.40 eV. Of that relaxation, 0.67 eV is the correction for the cell's size, mostly for the ions' polarisation beyond it. The motion and its forces are only those within the cell. By the forces that set off that motion, the phonons' mean energy is 81 meV, and so the Huang–Rhys factor is 14. That makes the band 0.73 eV wide at half its height in the cold, and 0.76 eV at 300 K. The two states' parabolas cross 0.41 eV up, which is the classical barrier to capture without light. Any error in HSE06's gap passes into these energies. Stiff modes rule the phonons' mean energy, and far softer ones the atoms' motion, so that Huang–Rhys factor can't be trusted. In our one test, HSE06 put the emission of C in GaN 0.6 eV too low.", "Where Nb has a partly filled d or f shell, its levels are less sure, since its starting structures and spins are r²SCAN's, and a hybrid too can misplace such a shell. At a charge of +5 the correction for the cell's size is 2.4 eV. It takes the charge as a point, and hasn't been tested here at so high a charge, so what rests on that state is less sure than usual.", "The remaining notes are on the crystal's structure and ground state.", "The crystal lies 8 meV per atom above another structure of this formula, a measured one (COD 1528678) in space group C2/c."]}, "run_times": {"this_property": ["Our DFT code, r²SCAN single point (7 atoms, 100 k-points): 2 s on 4 vCPUs (AMD EPYC 9R45).", "Our DFT code, HSE06 single point with band energies (7 atoms, 100 k-points, bands at 3 k-points): 19 s on 16 vCPUs (AMD EPYC).", "Our DFT code, r²SCAN single point with band energies (7 atoms, 192 k-points, bands at 4 k-points): 5 s on 4 vCPUs (Intel Xeon Platinum 8488C).", "Our DFT code, r²SCAN DFPT Γ-point phonons, permittivity and Born charges with their ground state (7 atoms, 100 k-points, further k-points of its own for the field's response): 43 s on 4 vCPUs (Intel Xeon 6975P-C).", "pydefect, finite-size charge corrections, 38 runs: 2 to 3 s each on 4 vCPUs, summing to 91 s.", "Its runs, timed or not, include those on the perfect crystal, and the semilocal search for the defect's structures."]}}